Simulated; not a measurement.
{"material": "amorphous Si₇₉C₂₁ at 2.390 g/cm³", "family": "covalent amorphous films", "design": {"base": "Si", "second": "C", "second_percent": 21, "third": null, "third_percent": 0, "fourth": null, "fourth_percent": 0, "packing": 99}, "nominal_atomic_percent": {"C": 21.0, "Si": 79.0}, "method": "One cell of this glass, which learned potentials quenched from the melt and DFT then relaxed. One cell's values scatter about the glass's. Springs hindered gas molecules from forming while it was hot, and where there is Si they also hinder any O from bonding to C or H. The density is an input. So fast a quench leaves far more dangling bonds than a real film has, and the composition may really crystallise or unmix. VASP then calculated the cells in r²SCAN+rVV10 at one k-point, without spin. A cell counts as relaxed if no force is over 0.15 eV/Å. A learned potential proposes how the ions follow a strain or a field, and directions in which it slides are pinned. That can leave one cell's modulus a fifth too high. The moduli are Voigt's averages, an upper bound. Neighbours are counted within 0.4 Å of the sum of their covalent radii but not across four-membered rings, and their means are over the atoms other than hydrogen. The mean bond length averages each kind of bond's median, and leaves out bonds to hydrogen. The formation energy is from the elements' crystals and molecules, whose runs had their own cutoff and k-meshes, with no correction. The electrons' responses are plain r²SCAN's. The spectrum is of independent electrons on a finer mesh, with the empty bands raised by HSE06's shift. The index is at 633 nm, from ε∞ in a finite field, with that spectrum's dispersion. A defect's absorption can pull a cell's index below √ε∞.", "check_against_measurements": {"summary": "Against measurements on deposited films, at their measured densities, this method's mean error, and its root-mean-square error in a change, were: Young's modulus 15% high and 31% (9 cases, and 4 with no value); index 31% high and 76% (10 cases, and 7 with no value); dielectric constant κ 4% low and 23% (13 cases, and 1 with no value). Over amorphous materials of all sorts, they were 1% high and 2% for 50 bond lengths, and 1% high and 13% for 53 coordination numbers. The index did no better than predicting no change. No formation energy or thermal conductivity was compared.", "properties": {"Young's modulus": {"bar": "missed, with an error in a change of 31%, against a bar of 22% and 143% for predicting no change", "least_change_taken_as_resolved": "37%"}, "dielectric constant κ": {"bar": "missed, with an error in a change of 23%, against a bar of 15% and 40% for predicting no change", "least_change_taken_as_resolved": "27%"}, "mean bond length": {"bar": "missed, with an error in a change of 2.7% among films, against a bar of 2% and 22% for predicting no change", "least_change_taken_as_resolved": "4%"}, "mean coordination number": {"bar": "missed, with an error in a change of 13% (15% among films), against a bar of 10% and 69% for predicting no change", "least_change_taken_as_resolved": "17%"}}, "failed": {"refractive index": "an error in a change of 76%, against a bar of 3.5% and 18% for predicting no change"}}, "atoms_in_the_cell": {"C": 21, "Si": 79}, "density_g_per_cm3": 2.39, "youngs_modulus_gpa": 135.384, "mean_coordination": 3.96, "mean_bond_length_angstrom": 2.193, "formation_energy_ev_per_atom": 0.276, "pressure_gpa": -3.899, "bulk_modulus_gpa": 82.004, "shear_modulus_gpa": 55.266, "hse06_gap_between_levels_at_gamma_ev": 0.333, "failures": ["It gave no response to a field. Its gap in r²SCAN is under 0.25 eV, which is too narrow for a finite field."], "structure_from_the_learned_potential": {"cubic_cell_side_angstrom": 11.974, "positions_angstrom": {"C": [[1.373, 5.503, 6.545], [5.501, 0.866, 7.178], [7.57, 0.115, 2.56], [8.767, 9.102, 5.629], [8.434, 6.985, 3.503], [6.165, 6.511, 8.959], [5.407, 11.473, 9.664], [4.63, 5.596, 6.264], [4.273, 8.452, 7.394], [7.001, 9.287, 8.085], [9.253, 7.601, 9.111], [7.572, 6.54, 6.614], [4.78, 8.664, 10.488], [3.461, 3.314, 7.672], [5.909, 8.312, 5.131], [6.569, 3.667, 7.592], [11.11, 9.183, 11.057], [3.189, 6.153, 9.033], [2.864, 7.748, 4.862], [9.645, 10.63, 8.444], [7.958, 9.908, 10.917]], "Si": [[9.208, 5.687, 6.539], [6.464, 10.722, 2.189], [11.842, 3.127, 8.453], [11.16, 0.626, 6.127], [4.345, 7.934, 1.99], [1.354, 1.085, 2.966], [1.26, 4.202, 11.816], [11.28, 0.351, 2.065], [0.224, 0.359, 10.07], [6.71, 6.119, 10.728], [0.786, 9.041, 7.706], [10.186, 11.755, 4.142], [6.304, 9.851, 9.804], [4.429, 11.647, 1.537], [6.395, 2.747, 1.11], [1.076, 1.787, 5.366], [7.391, 9.187, 0.652], [3.361, 5.034, 10.746], [11.532, 2.735, 10.794], [8.057, 1.072, 1.097], [7.971, 0.588, 4.24], [11.882, 5.903, 0.843], [3.069, 9.868, 7.114], [10.464, 7.703, 0.215], [10.544, 7.084, 7.842], [8.37, 10.166, 7.099], [6.636, 11.678, 6.117], [8.895, 0.329, 9.031], [2.866, 6.671, 3.281], [9.068, 6.54, 10.661], [6.234, 2.984, 9.362], [4.756, 4.154, 4.922], [0.189, 5.416, 8.074], [2.521, 10.999, 2.747], [4.418, 7.385, 5.832], [8.33, 3.476, 6.805], [10.615, 4.049, 3.9], [3.151, 9.686, 4.657], [4.282, 1.822, 0.766], [8.763, 11.636, 11.298], [10.224, 2.141, 0.95], [6.196, 5.49, 7.352], [4.197, 11.764, 8.144], [3.084, 9.558, 11.016], [2.37, 2.917, 1.705], [6.538, 0.763, 8.83], [5.601, 7.779, 0.005], [11.649, 7.859, 4.211], [9.565, 4.245, 11.089], [7.212, 3.913, 11.234], [0.888, 8.726, 10.111], [9.927, 1.978, 7.653], [8.116, 5.412, 2.624], [4.538, 7.484, 9.015], [4.075, 11.783, 11.006], [1.489, 6.416, 9.73], [1.956, 2.187, 7.536], [9.988, 6.231, 4.386], [11.424, 11.071, 7.957], [10.114, 4.478, 1.558], [2.377, 9.12, 1.302], [1.292, 7.349, 5.875], [5.307, 9.311, 3.696], [8.449, 2.936, 4.497], [7.643, 7.707, 5.144], [2.538, 0.947, 9.543], [9.518, 9.32, 9.862], [9.903, 9.48, 4.245], [0.946, 7.421, 2.255], [5.099, 2.691, 6.803], [2.776, 4.337, 3.621], [0.899, 4.181, 5.11], [11.105, 11.017, 11.786], [5.769, 9.425, 6.682], [6.566, 3.846, 3.283], [3.804, 3.039, 9.536], [9.07, 8.343, 2.22], [7.575, 7.539, 8.217], [3.126, 5.143, 7.365]]}}, "structure_relaxed_by_dft": {"cubic_cell_side_angstrom": 11.974, "positions_angstrom": {"C": [[1.355, 5.518, 6.504], [5.512, 0.848, 7.181], [7.622, 0.108, 2.567], [8.799, 9.059, 5.673], [8.462, 6.981, 3.503], [6.132, 6.503, 8.964], [5.42, 11.49, 9.703], [4.61, 5.586, 6.24], [4.281, 8.429, 7.384], [6.998, 9.297, 8.1], [9.221, 7.616, 9.111], [7.538, 6.529, 6.624], [4.772, 8.682, 10.487], [3.437, 3.323, 7.65], [5.911, 8.295, 5.119], [6.527, 3.659, 7.607], [11.111, 9.18, 11.065], [3.167, 6.155, 9.043], [2.865, 7.773, 4.848], [9.656, 10.638, 8.453], [7.969, 9.922, 10.932]], "Si": [[9.162, 5.641, 6.537], [6.506, 10.714, 2.216], [11.817, 3.144, 8.418], [11.162, 0.622, 6.146], [4.362, 7.99, 1.996], [1.376, 1.105, 2.971], [1.24, 4.27, 11.769], [11.293, 0.321, 2.116], [0.246, 0.364, 10.097], [6.67, 6.111, 10.738], [0.876, 9.103, 7.72], [10.213, 11.719, 4.174], [6.316, 9.862, 9.809], [4.472, 11.628, 1.542], [6.397, 2.742, 1.077], [1.05, 1.829, 5.357], [7.402, 9.185, 0.667], [3.415, 5.036, 10.725], [11.525, 2.767, 10.776], [8.088, 1.103, 1.114], [7.988, 0.557, 4.268], [11.863, 5.924, 0.867], [3.113, 9.887, 7.13], [10.447, 7.697, 0.219], [10.469, 7.007, 7.837], [8.381, 10.166, 7.113], [6.646, 11.645, 6.124], [8.896, 0.347, 9.028], [2.886, 6.706, 3.259], [9.044, 6.537, 10.642], [6.195, 2.97, 9.387], [4.749, 4.117, 4.901], [0.183, 5.41, 8.038], [2.544, 11.015, 2.762], [4.41, 7.375, 5.81], [8.269, 3.459, 6.797], [10.549, 3.985, 3.833], [3.16, 9.714, 4.661], [4.268, 1.802, 0.724], [8.78, 11.664, 11.302], [10.264, 2.116, 1.003], [6.157, 5.485, 7.359], [4.218, 11.768, 8.186], [3.085, 9.589, 11.036], [2.367, 2.951, 1.66], [6.551, 0.777, 8.858], [5.601, 7.79, 0.014], [11.675, 7.831, 4.216], [9.56, 4.253, 11.036], [7.207, 3.916, 11.224], [0.879, 8.72, 10.126], [9.91, 2.002, 7.622], [8.19, 5.373, 2.663], [4.521, 7.494, 9.011], [4.142, 11.764, 11.106], [1.456, 6.385, 9.735], [1.929, 2.196, 7.517], [10.008, 6.205, 4.413], [11.446, 11.083, 7.995], [10.089, 4.476, 1.461], [2.361, 9.159, 1.311], [1.301, 7.385, 5.879], [5.319, 9.338, 3.708], [8.418, 2.891, 4.514], [7.632, 7.687, 5.155], [2.524, 0.941, 9.451], [9.515, 9.331, 9.866], [9.938, 9.446, 4.278], [0.948, 7.422, 2.254], [5.071, 2.677, 6.79], [2.792, 4.371, 3.57], [0.916, 4.198, 5.067], [11.106, 11.019, 11.809], [5.782, 9.4, 6.689], [6.577, 3.844, 3.253], [3.76, 3.004, 9.514], [9.088, 8.36, 2.23], [7.537, 7.537, 8.223], [3.11, 5.146, 7.343]]}}, "run_times": ["melt and quenches on learned NEPs in LAMMPS, and an anneal on PET-MAD-S 1.6, 6 runs (100 atoms): 3,380 to 8,695 s each on 4 vCPUs (AMD EPYC).", "r²SCAN+rVV10 relaxation in VASP, 6 runs (100 atoms): 444 to 670 s each on 16 vCPUs (AMD EPYC, Intel Xeon).", "r²SCAN response to a field in VASP, with no result, 3 runs: 85 to 135 s each on 16 vCPUs (AMD EPYC).", "r²SCAN+rVV10 elastic constants in VASP, 6 runs (100 atoms): 587 to 1,336 s each on 16 vCPUs (AMD EPYC, Intel Xeon).", "HSE06 levels in VASP, 4 runs (100 atoms): 150 to 177 s each on 16 vCPUs (AMD EPYC).", "r²SCAN optical spectrum in VASP, 4 runs (100 atoms): 407 to 1,300 s each on 16 vCPUs (AMD EPYC).", "r²SCAN response to a field in VASP (100 atoms): 2,053 s on 16 vCPUs (Intel Xeon).", "r²SCAN+rVV10 force constants in VASP (100 atoms): 969 s on 16 vCPUs (Intel Xeon)."]}